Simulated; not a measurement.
{"formula": "Hf4C2SbP", "space_group": "P-6m2", "property": "orbital make-up of the electronic states", "method": {"name": "r²SCAN, with Löwdin's projections of the states", "program": "our DFT code", "known_error": "In our tests on 61 crystals, our DFT code and VASP agreed within 0.05 eV on a centre and 1 point on a share nine times in ten, but another choice of orbitals often changes a share by 10 to 60% of itself, and typically moves a centre by 0.1 eV, or by 0.3 for an early metal's d and 0.7 for a metal's p."}, "notes": ["Our DFT code projects the states on free atoms' orbitals, made orthogonal by Löwdin's method, and our own script averages over energy, so counts and shares are approximate.", "A shell's centre is the mean energy of the middle 80% of its filled states, over all its element's atoms, and its marks are the means around their 10% and 90% points. Its count includes its share of the bonds, so a formally empty shell has one too.", "Energies are from the Fermi level, and states are counted down to −17 eV. A shell may have gaps between its marks, so its centre is a mean and needn't be a level. Weight in a distant band can pull a mark far out, and the centre too.", "Densities of states are of both spins, and are converged to about 5%, except beside narrow peaks and in dips. Those at the Fermi level are averaged over about 0.1 eV, so beside a steep edge they take in its tail.", "The rest of the states lies in shells that aren't named, such as most elements' outer s, or in no orbital, as between the atoms. Most metals' empty p shells aren't projected on, so their neighbours' counts and shares take in part of that weight.", "These states are calculated without spin–orbit coupling, which would split Hf 5d and Sb 5p."], "structure": {"cell": {"a": 3.409, "c": 12.893}, "sites": [["Hf", "2g", 0, 0, 0.3644], ["Hf", "2h", "1/3", "2/3", 0.1741], ["C", "2i", "2/3", "1/3", 0.2668], ["Sb", "1a", 0, 0, 0], ["P", "1d", "1/3", "2/3", 0.5]], "relaxed_in": "r²SCAN", "starting_structure": "a calculated one from the Open Quantum Materials Database"}, "values": {"filled_shells": {"Hf 5d": {"electrons_per_atom": 3.0, "centre_eV": null, "lower_mark_eV": null, "upper_mark_eV": -0.6}, "C 2p": {"electrons_per_atom": 3.4, "centre_eV": -3.59, "lower_mark_eV": -5.4, "upper_mark_eV": -2.5}, "Sb 5s": {"electrons_per_atom": 1.5, "centre_eV": -10.17, "lower_mark_eV": -12.1, "upper_mark_eV": -6.0}, "Sb 5p": {"electrons_per_atom": 3.5, "centre_eV": -3.74, "lower_mark_eV": -6.8, "upper_mark_eV": -1.1}, "P 3p": {"electrons_per_atom": 3.8, "centre_eV": -3.29, "lower_mark_eV": -5.6, "upper_mark_eV": -1.1}}, "states_at_the_fermi_level_per_eV_per_atom": 0.48, "mean_states_per_eV_per_atom_in_ranges_from_the_fermi_level": {"−1.5 to 0 eV": 0.34, "−0.3 to 0 eV": 0.41, "0 to 0.3 eV": 0.42, "0 to 1.5 eV": 0.31}, "shares_at_the_fermi_level_percent": {"Hf 5d": 57, "Sb 5p": 26, "C 2p": 7, "P 3p": 4, "Sb 5s": 1, "the rest": 5}, "states_at_the_fermi_level_per_eV_per_atom_of_its_element": {"Hf 5d": 0.54, "C 2p": 0.14, "Sb 5s": 0.046, "Sb 5p": 1.0, "P 3p": 0.15}}, "ground_state": {"method": "r²SCAN", "program": "our DFT code", "energy_above_hull_meV_per_atom": 62, "magnetic_order": "none"}, "notes_on_the_results": {"notes": ["Part of Hf 5d lies far down, among the s bands, which pull its lower mark down to −9.4 eV, and can pull its centre too, which comes out at −3.49 eV, so neither is given as a value.", "Within 1.5 eV of the Fermi level the density of states, per eV and atom and averaged over about 0.1 eV, is highest (0.49) at +0.05 eV. It stays above half of that from −1.48 to +0.38 eV. Within 1.5 eV of the Fermi level it is lowest (0.22) at +0.55 eV."]}, "run_times": {"this_property": ["Our DFT code, r²SCAN single point with density of states (8 atoms, 432 k-points, 2,420-point k-mesh for the density of states): 77 s on 4 vCPUs (AMD EPYC)."]}}